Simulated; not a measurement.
{"formula": "Cs2MoBr4Cl2", "space_group": "C2/m", "property": "relaxed structure and formation energy", "method": {"name": "r²SCAN+U+rVV10 (U = 2.7 eV on Mo)", "program": "dft", "known_error": "On oxides and halides with a U in our tests, it missed measured formation enthalpies by 0.03 eV per atom and volumes by 2% on average. Its competing phases and elements may have used any of our builds. Put on one zero, their energies agreed within 0.13 meV per atom in nine of ten, but about one magnetic run in fifty ended in another state."}, "notes": ["The hull is built from a list of measured and predicted phases of these elements, in the same method. Most of those were relaxed by a learned potential and then loosely by DFT, which in a few left the potential's cell as it was.", "The energies of the metals with a U, and of O₂, F₂ and Cl₂, each have a shift that is fitted to measured formation enthalpies.", "The formation energy is relative to bcc Cs, Mo's fitted energy, solid Br₂ and Cl₂'s fitted energy.", "Our list of phases has no other structure of this formula, so none was compared.", "Its gap is called direct or indirect in the zone of the magnetic cell, which is twice as large as the crystal's primitive cell and folds its bands.", "r²SCAN+U+rVV10 can choose the wrong magnetic order, or give one to a crystal that really has none."], "caution": "Some of these results are doubtful; see the notes after them.", "values": {"formation_energy_eV_per_atom": -1.483, "energy_above_hull_meV_per_atom": 25, "band_gap_eV": 0.86, "gap_is_direct": false, "least_direct_gap_eV": 0.94, "density_g_per_cm3": 4.32, "volume_Å3_per_atom": 32.14, "magnetic_order": "antiferromagnetic", "kind_of_order_is_decided_in_this_method": true, "net_moment_μB_per_formula_unit": 0.0, "dimensions_of_bonding": 3, "is_polar": false, "nearest_neighbours_Å": {"Mo–Cl": 2.38, "Mo–Br": 2.57, "Cs–Br": 3.65}, "neighbours": {"Cs": "8 Br (2 at 3.65, 4 at 3.71 and 2 at 3.79 Å) and 4 Cl (2 at 3.74, 1 at 3.78 and 1 at 3.85 Å) [CsBr₈Cl₄ anticuboctahedron]", "Mo": "2 Cl at 2.38 Å and 4 Br at 2.57 Å [MoCl₂Br₄ octahedron]", "Br": "1 Mo at 2.57 Å and 4 Cs (1 at 3.65, 2 at 3.71 and 1 at 3.79 Å)", "Cl": "1 Mo at 2.38 Å and 4 Cs (2 at 3.74, 1 at 3.78 and 1 at 3.85 Å)"}, "lowest_mixture_of_other_formulas": [{"formula": "Cs3Mo2Br9", "space_group": "P6_3/mmc", "share_of_atoms": 0.518, "formation_energy_eV_per_atom": -1.465, "structure_is_from": "the Materials Project"}, {"formula": "Cs2MoCl6", "space_group": "Fm-3m", "share_of_atoms": 0.333, "formation_energy_eV_per_atom": -1.755, "structure_is_from": "the Materials Project"}, {"formula": "CsBr3", "space_group": "Pnma", "share_of_atoms": 0.148, "formation_energy_eV_per_atom": -1.102, "structure_is_from": "the Materials Project"}], "energy_above_that_mixture_meV_per_atom": 25}, "structure": {"cell": {"a": 12.675, "b": 7.463, "c": 6.116, "beta": 89.28}, "sites": [["Cs", "4i", 0.3335, 0, 0.2588], ["Mo", "2a", 0, 0, 0], ["Br", "8j", 0.0846, 0.2447, 0.2359], ["Cl", "4i", 0.1532, 0, 0.7709]], "relaxed_in": "r²SCAN+U+rVV10 (U = 2.7 eV on Mo)", "before_relaxation": {"source": "a calculated one from the Alexandria database", "space_group": "C2/m", "cell": {"a": 13.2, "b": 7.582, "c": 6.564, "beta": 94.66}, "sites": [["Cs", "4i", 0.3384, 0, 0.2345], ["Mo", "2a", 0, 0, 0], ["Br", "8j", 0.0853, 0.2399, 0.2325], ["Cl", "4i", 0.1441, 0, 0.8017]]}}, "notes_on_the_results": {"notes": ["DFT reaches this structure both by itself and after a learned potential has taken the relaxation's first steps. No distortion of lower symmetry was looked for, except any that an order of spins or orbitals brings, so the crystal may be unstable against one.", "Occupations of the d shells' natural orbitals, out of 1 for each spin, with U = 2.7 eV on Mo: Mo, majority 0.99 × 2, 0.46, 0.45, 0.33 and minority 0.39, 0.38, 0.19, 0.15, 0.14.", "The electrons with a U may settle in several states, and this is the lowest that a search found in this cell.", "The gap in r²SCAN+U+rVV10 may be too narrow, but a U on Mo or W can also open a gap in a crystal that is really a metal."]}, "run_times": {"relaxation_and_ground_state": ["The learned potential PET-MAD, first guess at the structure, which DFT may not use (9 atoms): 16 s on 4 vCPUs (Intel Xeon).", "r²SCAN+U+rVV10 single point, 6 runs (9 atoms): from 6 s (72 k-points, light settings) to 16 s (30 k-points, spin-polarised) on 4 vCPUs (AMD EPYC), summing to 68 s.", "r²SCAN+U+rVV10 single point, 19 runs (spin-polarised): from 6 s (18 atoms, 12 k-points, light settings) to 26 s (18 atoms, 108 k-points) on 16 vCPUs, summing to 4.8 min.", "r²SCAN+U+rVV10 search for the lowest filling of the orbitals, 3 runs (spin-polarised, light settings): from 51 s (18 atoms, 4 k-points) to 3.0 min (9 atoms, 9 k-points) on 4 vCPUs, summing to 4.9 min.", "r²SCAN+U+rVV10 relaxation, 3 runs (9 atoms, spin-polarised): from 8 s (30 k-points, 2 steps) to 24 s (24 k-points, 6 steps) on 16 vCPUs (Intel Xeon), summing to 55 s.", "r²SCAN+U+rVV10 single point with band energies, 2 runs (18 atoms, 108 k-points, spin-polarised): 52 s (bands at 31 k-points) and 1.8 min (bands at 155 k-points) on 16 vCPUs (Intel Xeon).", "Together these used 2.6 vCPU-hours."]}}